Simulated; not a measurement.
{"formula": "LaMgMnGe2", "space_group": "I-4m2", "property": "plasma frequency and Fermi velocity", "method": {"name": "r²SCAN", "program": "The DFT code and BoltzTraP2 26.3.1", "known_error": "In our tests on 28 metals, its plasma frequencies missed the measured ones by 13% in the median and were mostly too high, most of all in the magnets Fe and FeSn, at 1.7 and 2.6 times the measured."}, "notes": ["BoltzTraP2 interpolated the bands from 180 irreducible k-points. The sums over the Fermi surface are at 300 K, without spin–orbit coupling. The plasma frequency is Drude's, unscreened. All electrons are taken to have one mean free path λ, which isn't calculated. Correlations that make electrons heavier are left out.", "These are the figures of the magnetic order that is given, and can change much with that order.", "The remaining notes are on the crystal's structure and ground state.", "r²SCAN can give a metal moments that are too large, or that the real one lacks, and can choose the wrong order."], "values": {"plasma_frequency_eV": 3.2, "rms_fermi_velocity_1e5_m_per_s": 5.41, "resistivity_times_mean_free_path_1e-16_ohm_m2": 27.5, "lowest_plasma_frequency_eV": 2.81, "highest_plasma_frequency_eV": 3.85, "resistivity_times_mean_free_path_along_best_axis_1e-16_ohm_m2": 18.8, "resistivity_times_mean_free_path_along_worst_axis_1e-16_ohm_m2": 35.8, "spin_polarisation_of_current_percent": -7}, "structure": {"cell": {"a": 4.298, "c": 11.326}, "sites": [["La", "2a", 0, 0, 0], ["Mg", "2c", 0, 0.5, 0.25], ["Mn", "2d", 0, 0.5, 0.75], ["Ge", "4e", 0, 0, 0.3857]], "relaxed_in": "r²SCAN", "starting_structure": "a calculated one from the Open Quantum Materials Database"}, "ground_state": {"method": "r²SCAN", "program": "dft", "energy_above_hull_meV_per_atom": 18, "magnetic_order": "ferromagnetic"}, "notes_on_the_results": {"notes": ["The plasma frequency is 2.81 eV in the ab plane and 3.85 along c, with a root mean square of 3.20.", "The resistivity times λ is 35.8 × 10⁻¹⁶ Ω m² in the ab plane and 18.8 along c, with a harmonic mean of 27.5.", "The mean plasma frequency is 2.18 eV for the majority spin and 2.33 eV for the minority spin, which add in squares. In these sums the two spins have 0.11 and 0.17 states per eV and atom, with root-mean-square velocities of 5.78 and 5.13 × 10⁵ m/s. With one relaxation time, the current's spin polarisation is 7%, in favour of the minority spin."]}, "run_times": {"this_property": ["r²SCAN single point with band energies (5 atoms, 1,024 k-points, bands at 87 k-points, spin-polarised): 37 s on 4 vCPUs (AMD EPYC).", "r²SCAN single point with band energies, 2 runs (5 atoms, 1,024 k-points, spin-polarised): 14 s (bands at 180 k-points) and 18 s (bands at 320 k-points) on 16 vCPUs (AMD EPYC).", "BoltzTraP2, band interpolation and Boltzmann transport, 2 runs (5 atoms, 6 bands): 9 s (87 irreducible k-points) and 10 s (180 irreducible k-points) on 4 vCPUs (AMD EPYC).", "Together these used 12 vCPU-minutes."]}}